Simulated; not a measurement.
{"formula": "DyAs", "space_group": "Fm-3m", "property": "relaxed structure and ground state", "method": {"name": "optB88-vdW", "program": "VASP 6.6.1", "in_general": "The crystal is relaxed with density functional theory in VASP, a plane-wave PAW code, using optB88-vdW, a nonlocal van der Waals functional, with spin. DFT starts from a learned potential's guess (PET-MAD or PET-OMat) where that lies near the starting structure, and from the starting structure too where the guess goes far. A few collinear magnetic orders are tried wherever a moment survives, and the relaxation keeps the starting symmetry unless such an order lowers it. All this is at 0 K, for perfectly ordered crystals, without zero-point energy, spin–orbit coupling or a Hubbard U. VASP gives the energies, forces and stresses, and our own optimiser moves the atoms and the cell, with the stress corrected for the finite cutoff.", "caveats": ["Holding 4f in the core can leave false steps in formation energy against La and Lu, which keep it in the valence. We haven't measured them in optB88-vdW. A frozen 4f shell overstates the lanthanides' contraction. In our r²SCAN tests against measured cells, insulators' volumes were typically 2% too large with Pr or Nd and 1 to 2% too small with Dy to Tm, against 0.5% too large with Y, La or Lu.", "Our PAW files hold the 4f electrons of Dy in the core, as those of a trivalent ion, so its 4f moments and levels are left out unless a method treats that shell by name."]}, "notes": ["Dy is calculated as trivalent, with its 4f electrons held in the core, so their moment and levels are left out.", "Holding 4f in the core can leave false steps in formation energy against La and Lu, which keep it in the valence. We haven't measured them in optB88-vdW. A frozen 4f shell overstates the lanthanides' contraction. In our r²SCAN tests against measured cells, insulators' volumes were typically 2% too large with Pr or Nd and 1 to 2% too small with Dy to Tm, against 0.5% too large with Y, La or Lu."], "values": {"volume_Å3_per_atom": 24.39, "density_g_per_cm3": 8.08, "formation_energy_eV_per_atom": -1.621, "band_gap_eV": 0.0, "magnetic_order_without_4f_moments": "none"}, "structure": {"cell": {"a": 5.8}, "sites": [["Dy", "4a", 0, 0, 0], ["As", "4b", 0.5, 0.5, 0.5]], "relaxed_in": "optB88-vdW", "starting_structure": "a measured one from the Crystallography Open Database", "before_relaxation": {"space_group": "Fm-3m", "cell": {"a": 5.78}, "sites": [["Dy", "4a", 0, 0, 0], ["As", "4b", 0.5, 0.5, 0.5]]}}, "measured": ["Measured at an unlisted temperature: a = 5.780 Å (Wyckoff, Crystal Structures, volume 1, 1963; COD 9008623). The relaxed volume is 1.0% larger."], "notes_on_the_results": {"notes": ["Relaxed DyAs: space group Fm-3m, 2 atoms in the primitive cell, 24.39 Å³ per atom, 8.08 g/cm³", "Neighbours: Dy has 6 As at 2.90 Å [DyAs₆ octahedron]. As has 6 Dy at 2.90 Å.", "Formation energy: −1.621 eV per atom, from hcp Dy (space group P6_3/mmc) and grey As (space group R-3m).", "Magnetism: no moments. No lower state came from starting with parallel spins. Dy's 4f moment is left out, since its 4f electrons are held in the core.", "Band gap (optB88-vdW): none, so it is a metal. Its electrons could fill whole bands, but these overlap the next by at least 0.92 eV. The density of states at the Fermi level, averaged over about 0.1 eV, is 0.10 per eV per atom."]}, "run_times": {"this_calculation": ["VASP, optB88-vdW single point, 3 runs (2 atoms, light settings): from 10 s (9×9×9 k-mesh) to 21 s (9×9×9 k-mesh, spin-polarised) on 16 vCPUs, summing to 42 s.", "The learned potential PET-OMat, finite-difference Hessian to precondition DFT's relaxation, 2 runs (2 atoms): 9 s each on 4 vCPUs (Intel Xeon).", "VASP, optB88-vdW relaxation, 2 runs (2 atoms, 3 steps): 39 s (1,024 k-points) and 50 s (13×13×13 k-mesh) on 16 vCPUs.", "VASP, optB88-vdW single point with band energies (2 atoms, 1,024 k-points, bands at 96 k-points): 19 s on 16 vCPUs (AMD EPYC).", "Together these used 41 vCPU-minutes."]}}